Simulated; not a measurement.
{"material": "amorphous SiO₂/largely crystalline HfO₂ with an oxide layer of 75% Dy and 25% Lu", "family": "dipole layers between amorphous silica and largely crystalline hafnia", "design": {"dopant": "Dy", "codopant": "Lu", "share": 25}, "added_cations_1e14_per_cm2": {"Dy": 5.44, "Lu": 1.81}, "method": "Learned potentials made this structure. NEP89 quenched the two films, and PET-MAD relaxed them, and then, with every mass set to 25 u, melted the middle of the stack at 5000 K, held it at 3200 K for 4.5 ps, cooled it to 1400 K in 9 ps and then to 100 K, and relaxed it. r²SCAN in our DFT code at 500 eV (PAW, Γ point, dipole correction) then relaxed it for up to 12 steps, towards 0.12 eV/Å. Atoms tagged 0 stayed where the potentials put them, and those tagged 2 moved as one body. The undoped stacks' and crystalline oxides' values were calculated beforehand in our DFT code, with the same PAW files. A threshold shift is the vacuum step of a blank, which is the same stack with a layer of HfO₂, less this stack's. The learned potential is poor for open 4f shells, so it melted Y in place of Dy, and only the DFT relaxation tells the two apart. There Dy is trivalent, with its 4f electrons held in the core, so their levels are left out of the gap.", "check_against_measurements": "This method missed its check: for six elements, differences between mean shifts were 0.32 V off, where 0.25 was allowed and predicting no change gives 0.44. That supports a large change's direction, and not its size. The other quantities are unchecked. Measured with Dy alone, in other stacks: about −0.25 V from a 1 nm cap, of which an unknown share reached the interface (Van Elshocht et al., Journal of Vacuum Science and Technology B 27, 209, 2009). No measured shift was compared for Lu.", "limits": "There is no silicon channel, gate metal or fixed charge, and the layer was put at the interface by hand. The potentials have no explicit long-range electrostatics. PET-MAD's energies favour large dipoles more than r²SCAN's do, so it probably exaggerates differences between layers. The slab's free faces can set its gap. The melt's height is fixed by an assumed volume for each oxide, which the added thickness mostly repeats.", "note": "This is one small glass. Its step scatters from glass to glass by 0.6 to 1.2 V, depending on the layer, so only the mean of many is a prediction. A state's shares are as our DFT code divides it among the atoms, and another division would give other shares.", "caution": "Some of these results are doubtful; see the notes after them.", "zero_of_the_shifts": "The blank only adds HfO₂ to HfO₂, which should shift nothing, yet its vacuum step lies 0.26 ± 0.05 V from that of the stack with no layer, for an unknown cause. So the zero of these shifts is unsure by about that much, and those from the blank were mostly more negative than the measured ones.", "threshold_shift_of_all_cells_V": {"mean": -0.38, "standard_error": 0.07, "cells": 128, "mean_from_the_stack_with_no_layer": -0.116}, "r2SCAN": {"vacuum_step_hafnia_less_silica_eV": -0.527, "slab_gap_eV": 3.847, "highest_filled_state_shares": {"Si": 0.0, "O": 0.93, "Hf": 0.05, "Dy": 0.02, "Lu": 0.0}, "lowest_empty_state_shares": {"Si": 0.01, "O": 0.5, "Hf": 0.45, "Dy": 0.04, "Lu": 0.01}, "threshold_shift_V": -0.846, "largest_force_left_eV_per_angstrom": 1.005, "dopants": {"Dy": {"effective_coordination_number": 4.84, "oxygen_bond_angstrom": 2.27, "share_of_its_oxygens_on_Si": 0.17, "share_of_its_oxygens_on_Hf": 0.86}, "Lu": {"effective_coordination_number": 5.11, "oxygen_bond_angstrom": 2.186, "share_of_its_oxygens_on_Si": 0.11, "share_of_its_oxygens_on_Hf": 0.89}}, "Si_O_Si_bridges": 45, "oxygens_on_one_Si": 6, "O_O_bonds": 0}, "structure_from_the_learned_potentials": {"cell_angstrom": [10.5, 10.5, 29.0], "elements": "Si Si Si O Si O Si O O O O Si Si Si Si O O Si O Si Si O O Si O Si O O Si O O Si O Si O Si Si O Si Si Si O O O O O O O O Si O O O O Si O O O O O O O O O O O O O O O O O O Hf Hf O O O O O O O O O Hf O O O O O O O O Hf O O O Hf O Hf O O Hf O Hf Hf Hf O O O Hf O O Hf Hf O O Hf O O Hf Hf O O O Hf Hf O O Hf Hf O Hf O O O O Hf Hf O O Hf O O Dy O O Dy O O O O Dy O Dy O O Lu O Lu O O Dy Dy", "tags": "10111100011101110101110110100110100001000111000001010100100100000101011121111211211122212221211122121122112222222211222211212111121121211212122111111111111111111111", "positions_angstrom": [[2.919, 7.137, 11.078], [4.583, 10.281, 6.091], [5.648, 6.152, 11.073], [9.696, 1.258, 12.128], [9.551, 8.632, 11.895], [8.287, 3.725, 10.044], [7.96, 3.932, 8.477], [3.571, 0.845, 5.333], [2.392, 4.998, 7.595], [1.832, 3.584, 12.786], [5.998, 6.879, 9.675], [8.13, 6.123, 13.083], [2.43, 1.911, 5.85], [3.042, 10.268, 11.274], [4.411, 3.286, 10.388], [3.182, 0.528, 9.839], [4.439, 0.126, 7.694], [1.763, 4.412, 11.448], [9.932, 1.533, 7.35], [9.242, 4.722, 10.863], [8.329, 0.68, 11.366], [4.404, 7.004, 11.792], [4.771, 2.489, 8.872], [0.49, 0.484, 12.793], [5.352, 4.616, 10.708], [3.667, 1.329, 8.496], [3.209, 6.606, 9.589], [2.744, 3.464, 5.422], [8.448, 7.494, 6.648], [9.183, 7.282, 12.65], [1.858, 0.62, 11.985], [3.612, 7.319, 6.378], [1.953, 6.042, 11.763], [7.721, 10.218, 5.91], [0.664, 5.128, 5.73], [2.115, 6.365, 8.427], [6.062, 6.389, 8.117], [7.168, 1.373, 12.204], [2.249, 4.91, 5.971], [8.604, 1.15, 8.203], [9.87, 1.815, 5.746], [2.867, 3.878, 10.353], [10.154, 8.402, 10.407], [8.909, 6.155, 10.123], [9.361, 3.34, 5.408], [0.924, 1.578, 5.281], [7.606, 2.42, 8.018], [9.434, 7.773, 7.926], [8.337, 8.736, 5.608], [9.873, 7.214, 9.36], [4.711, 6.505, 7.257], [4.56, 2.338, 11.656], [7.852, 10.403, 7.522], [8.231, 9.565, 11.704], [9.651, 4.77, 6.152], [9.295, 4.494, 7.725], [0.699, 6.367, 9.107], [6.132, 10.405, 5.565], [3.072, 6.178, 5.322], [8.661, 4.747, 12.38], [4.128, 8.732, 5.792], [7.008, 7.414, 7.342], [8.808, 6.131, 5.818], [6.715, 4.896, 8.106], [2.352, 7.602, 7.388], [0.12, 9.402, 12.823], [8.712, 0.802, 5.166], [2.524, 8.695, 11.107], [2.51, 1.845, 7.477], [8.693, 0.835, 9.789], [6.689, 6.498, 12.308], [0.27, 4.271, 10.804], [8.665, 1.69, 23.76], [0.392, 6.913, 19.32], [3.212, 1.421, 16.631], [10.05, 10.434, 18.262], [6.282, 2.666, 14.401], [8.635, 3.441, 21.806], [9.826, 3.537, 14.766], [7.997, 6.139, 14.64], [0.98, 8.676, 23.834], [10.137, 8.705, 20.25], [0.082, 8.586, 15.862], [9.817, 5.371, 20.25], [4.79, 5.179, 22.29], [8.669, 8.683, 23.77], [8.632, 10.43, 21.814], [8.26, 0.595, 15.83], [5.909, 3.432, 21.994], [3.419, 1.683, 23.772], [8.638, 6.941, 21.804], [7.023, 8.257, 16.259], [0.665, 6.935, 22.004], [9.343, 3.439, 19.609], [4.663, 5.092, 20.18], [1.862, 4.925, 15.498], [3.421, 8.674, 23.76], [7.379, 6.932, 23.386], [10.136, 1.6, 20.266], [10.045, 5.187, 22.291], [5.265, 1.32, 17.307], [2.817, 0.823, 18.847], [7.374, 3.436, 23.386], [3.386, 6.912, 21.812], [7.575, 6.457, 19.797], [8.569, 0.296, 19.497], [10.045, 8.682, 22.303], [3.38, 10.436, 21.815], [3.38, 3.423, 21.806], [3.419, 5.17, 23.766], [10.046, 1.684, 22.298], [0.978, 1.685, 23.828], [0.976, 5.185, 23.824], [7.377, 10.434, 23.394], [3.784, 6.803, 19.588], [2.034, 5.617, 19.534], [0.657, 3.434, 22.008], [2.13, 10.43, 23.403], [6.23, 8.68, 23.818], [0.658, 10.432, 22.02], [6.503, 10.245, 16.459], [1.891, 4.702, 17.423], [6.224, 5.183, 23.815], [6.867, 10.109, 18.748], [8.666, 5.191, 23.757], [5.44, 6.965, 16.823], [1.211, 3.237, 14.65], [3.522, 6.455, 17.564], [4.838, 1.791, 20.119], [2.129, 6.926, 23.397], [5.067, 1.542, 13.435], [6.034, 5.132, 16.886], [4.788, 1.684, 22.296], [7.555, 4.582, 19.315], [6.226, 1.689, 23.819], [8.836, 7.14, 18.511], [3.544, 3.465, 17.874], [4.797, 8.678, 22.293], [4.802, 10.411, 19.112], [5.904, 10.433, 22.009], [5.915, 7.033, 18.876], [2.129, 3.43, 23.395], [5.911, 6.929, 21.995], [0.578, 3.605, 18.637], [9.087, 7.133, 16.268], [4.674, 9.264, 17.403], [5.706, 10.325, 14.597], [2.768, 2.946, 19.793], [7.992, 2.096, 18.863], [4.309, 10.128, 12.292], [0.589, 6.384, 17.386], [4.481, 8.731, 20.211], [5.253, 8.477, 13.555], [0.527, 1.115, 14.261], [8.294, 2.198, 14.146], [1.964, 8.262, 18.937], [3.52, 1.858, 14.706], [1.209, 10.128, 19.63], [1.494, 2.449, 16.528], [10.482, 0.159, 16.172], [4.253, 7.609, 15.163], [2.141, 10.259, 16.409], [2.287, 8.11, 16.507], [5.855, 3.475, 18.281]]}, "structure_after_r2SCAN": {"cell_angstrom": [10.5, 10.5, 29.0], "elements": "Si Si Si O Si O Si O O O O Si Si Si Si O O Si O Si Si O O Si O Si O O Si O O Si O Si O Si Si O Si Si Si O O O O O O O O Si O O O O Si O O O O O O O O O O O O O O O O O O Hf Hf O O O O O O O O O Hf O O O O O O O O Hf O O O Hf O Hf O O Hf O Hf Hf Hf O O O Hf O O Hf Hf O O Hf O O Hf Hf O O O Hf Hf O O Hf Hf O Hf O O O O Hf Hf O O Hf O O Dy O O Dy O O O O Dy O Dy O O Lu O Lu O O Dy Dy", "tags": "10111100011101110101110110100110100001000111000001010100100100000101011121111211211122212221211122121122112222222211222211212111121121211212122111111111111111111111", "positions_angstrom": [[2.94, 7.126, 11.076], [4.583, 10.281, 6.091], [5.647, 6.139, 11.019], [9.814, 1.361, 12.046], [9.572, 8.707, 11.967], [8.28, 3.77, 10.053], [7.96, 3.932, 8.477], [3.571, 0.845, 5.333], [2.392, 4.998, 7.595], [1.819, 3.498, 12.659], [5.993, 6.908, 9.649], [8.114, 6.172, 13.075], [2.43, 1.911, 5.85], [3.126, 10.239, 11.235], [4.422, 3.287, 10.358], [3.153, 0.515, 9.803], [4.439, 0.126, 7.694], [1.774, 4.405, 11.373], [9.932, 1.533, 7.35], [9.258, 4.761, 10.852], [8.432, 0.756, 11.341], [4.43, 6.971, 11.761], [4.771, 2.489, 8.872], [0.597, 0.621, 12.753], [5.38, 4.608, 10.662], [3.667, 1.329, 8.496], [3.217, 6.6, 9.579], [2.744, 3.464, 5.422], [8.448, 7.494, 6.648], [9.186, 7.376, 12.78], [1.999, 0.6, 12.015], [3.612, 7.319, 6.378], [1.965, 6.022, 11.743], [7.721, 10.218, 5.91], [0.664, 5.128, 5.73], [2.115, 6.365, 8.427], [6.062, 6.389, 8.117], [7.283, 1.524, 12.092], [2.249, 4.91, 5.971], [8.604, 1.15, 8.203], [9.87, 1.815, 5.746], [2.888, 3.899, 10.288], [10.147, 8.431, 10.469], [8.922, 6.204, 10.148], [9.361, 3.34, 5.408], [0.924, 1.578, 5.281], [7.606, 2.42, 8.018], [9.434, 7.773, 7.926], [8.337, 8.736, 5.608], [9.881, 7.265, 9.382], [4.711, 6.505, 7.257], [4.578, 2.337, 11.606], [7.852, 10.403, 7.522], [8.264, 9.655, 11.752], [9.651, 4.77, 6.152], [9.295, 4.494, 7.725], [0.708, 6.421, 9.121], [6.132, 10.405, 5.565], [3.072, 6.178, 5.322], [8.748, 4.817, 12.406], [4.128, 8.732, 5.792], [7.008, 7.414, 7.342], [8.808, 6.131, 5.818], [6.715, 4.896, 8.106], [2.352, 7.602, 7.388], [0.125, 9.55, 12.866], [8.712, 0.802, 5.166], [2.537, 8.682, 11.106], [2.51, 1.845, 7.477], [8.786, 0.819, 9.762], [6.767, 6.533, 12.16], [0.276, 4.293, 10.73], [9.338, 1.709, 23.394], [0.993, 6.909, 19.062], [3.634, 1.398, 16.526], [10.204, 10.395, 17.859], [6.458, 2.813, 14.236], [9.308, 3.46, 21.44], [9.967, 3.895, 14.905], [7.703, 6.219, 14.609], [1.653, 8.695, 23.468], [10.797, 8.713, 19.882], [0.468, 8.366, 15.535], [10.484, 5.335, 19.918], [5.462, 5.198, 21.924], [9.341, 8.702, 23.404], [9.305, 10.449, 21.448], [8.523, 0.71, 15.55], [6.582, 3.451, 21.628], [4.092, 1.702, 23.406], [9.31, 6.96, 21.438], [7.522, 8.307, 16.106], [1.338, 6.954, 21.638], [9.895, 3.461, 19.272], [5.473, 5.205, 19.833], [2.248, 5.116, 15.173], [4.093, 8.693, 23.394], [8.052, 6.951, 23.02], [10.734, 1.587, 19.871], [10.718, 5.206, 21.925], [5.72, 1.392, 17.109], [3.294, 0.946, 18.714], [8.046, 3.455, 23.02], [4.059, 6.931, 21.446], [8.014, 6.474, 19.451], [8.925, 0.321, 19.251], [10.718, 8.701, 21.937], [4.052, 10.454, 21.449], [4.053, 3.442, 21.44], [4.091, 5.189, 23.4], [10.718, 1.703, 21.932], [1.651, 1.704, 23.462], [1.648, 5.203, 23.458], [8.049, 10.453, 23.028], [4.44, 6.829, 19.194], [2.698, 5.62, 19.222], [1.33, 3.453, 21.642], [2.802, 10.449, 23.038], [6.902, 8.699, 23.452], [1.331, 10.45, 21.654], [6.86, 10.218, 16.212], [2.53, 4.762, 17.113], [6.897, 5.202, 23.449], [7.258, 10.127, 18.454], [9.338, 5.21, 23.391], [6.094, 6.68, 16.309], [1.331, 3.472, 14.585], [4.129, 6.425, 17.162], [5.48, 1.808, 19.827], [2.801, 6.945, 23.031], [5.4, 1.527, 13.28], [6.491, 4.856, 16.636], [5.461, 1.703, 21.93], [8.187, 4.638, 18.924], [6.899, 1.708, 23.453], [9.361, 7.153, 18.251], [4.048, 3.454, 17.757], [5.469, 8.697, 21.927], [5.22, 10.501, 18.896], [6.577, 10.452, 21.644], [6.477, 7.048, 18.331], [2.802, 3.449, 23.029], [6.584, 6.947, 21.629], [1.165, 3.62, 18.368], [9.596, 6.884, 16.057], [4.809, 9.606, 17.031], [6.189, 10.311, 14.283], [3.015, 2.989, 19.568], [8.414, 2.124, 18.717], [4.492, 10.074, 12.084], [1.099, 6.33, 17.168], [5.151, 8.694, 19.851], [5.651, 8.543, 13.232], [0.641, 1.32, 14.199], [8.487, 2.456, 14.138], [2.576, 8.25, 18.56], [3.915, 1.436, 14.593], [1.587, 10.19, 18.906], [2.143, 2.758, 16.249], [10.6, -0.132, 15.797], [4.777, 7.648, 14.888], [2.167, 10.373, 16.58], [2.93, 8.212, 16.292], [6.331, 3.366, 18.239]]}, "notes_on_the_results": {"known_limit": "Where our DFT code holds a lanthanide's 4f shell in the core, it uses pslibrary's PAW files with an added f projector. That projector was set by agreement with VASP, so a repeat in VASP isn't wholly independent. "}, "run_times": ["melt and quench of 2 cells with the learned potential PET-MAD, 64 runs (164 atoms): 1,991 to 6,834 s each on 4 vCPUs (AMD EPYC, Intel Xeon).", "r²SCAN relaxation in our DFT code, 128 runs (164 atoms): 151 to 884 s each on 16 vCPUs (AMD EPYC, Intel Xeon).", "HSE06 single point in our DFT code, 4 runs (164 atoms): 485 to 964 s each on 16 vCPUs (AMD EPYC, Intel Xeon)."]}